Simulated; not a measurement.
{"formula": "FeOF", "space_group": "P4_2/m", "property": "phonon spectrum", "method": {"name": "harmonic phonons by finite displacements in r²SCAN+U", "program": "The DFT code for the forces and phonopy 4.13 for the interpolation, with our own scripts for the force constants and sums", "known_error": "In our tests of r²SCAN on magnetic insulators, mostly with a U, the highest optical frequency at Γ, without any longitudinal shift, was typically 1% from the measured one and at worst 35% (17 crystals), and the entropy, which lacks the spins' part, up to 22% too low (4)."}, "notes": ["The force constants are from frozen waves at 7 distinct wavevectors, on a superlattice that is at least 12 Å across.", "The LO–TO splitting is from Born charges and ε∞ found by perturbation theory with PBEsol+U, on the crystal as relaxed in PBEsol+U, with a U of 3.5 eV on Fe, so the longitudinal modes and the highest frequency are less sure than the rest.", "The optical frequencies at Γ are without the shift of the longitudinal modes.", "The sums over the modes are given whether or not the crystal survives to each temperature, and leave out anharmonicity, thermal expansion and the spins' part.", "An instability between the calculated wavevectors could be missed, as could a weak one to a uniform strain.", "The Debye temperature is that of a Debye spectrum with the same mean frequency, and can lie far from the usual one, which rests on the sound waves.", "The dispersion's lines are in the reciprocal axes of the conventional cell, and run from Γ up to the wave that doubles the primitive cell. A point with * is interpolated, which is least sure for the lowest branches, and can make a real mode imaginary. At ζ = 0 the longitudinal modes have their shift for that direction.", "The remaining notes are on the crystal's structure and ground state.", "In our tests on oxides, the gap in r²SCAN with a U missed measured ones by 0.5 eV on average, and was about as often too wide as too narrow.", "r²SCAN+U can choose the wrong magnetic order, or give one to a crystal that really has none."], "values": {"has_imaginary_modes": false, "highest_frequency_cm-1": 753, "optical_frequencies_at_gamma_cm-1": [96, 103, 114, 129, 129, 164, 223, 223, 225, 233, 236, 251, 251, 264, 264, 278, 322, 333, 333, 363, 370, 402, 402, 413, 442, 446, 466, 466, 494, 590, 699, 699, 715], "highest_longitudinal_frequency_at_gamma_cm-1": 735, "frequencies_at_zone_boundary_cm-1": {"X": [62, 69, 76, 104, 137, 151, 156, 157, 170, 186, 207, 223, 234, 240, 248, 252, 276, 280, 291, 314, 316, 353, 363, 366, 389, 419, 434, 445, 466, 469, 493, 510, 594, 693, 727, 749], "M": [96, 123, 123, 140, 140, 143, 148, 149, 190, 207, 220, 220, 220, 250, 250, 260, 264, 264, 282, 288, 333, 347, 347, 366, 382, 415, 415, 444, 469, 469, 491, 516, 600, 721, 721, 753], "Z": [127, 127, 165, 165, 205, 205, 212, 212, 227, 227, 228, 228, 265, 265, 273, 273, 277, 277, 323, 323, 358, 358, 366, 366, 370, 370, 394, 394, 522, 522, 559, 559, 659, 659, 669, 669], "R": [147, 150, 152, 157, 172, 181, 198, 217, 220, 220, 222, 225, 246, 264, 270, 272, 275, 303, 306, 320, 353, 364, 369, 373, 376, 398, 399, 406, 523, 535, 558, 565, 650, 661, 667, 667], "A": [148, 148, 148, 148, 172, 172, 187, 187, 216, 216, 224, 224, 238, 238, 270, 270, 303, 303, 308, 308, 359, 359, 370, 370, 400, 400, 415, 415, 536, 536, 563, 563, 653, 653, 663, 663]}, "dispersion_cm-1": {"(ζ, 0, 0)": {"ζ = 0": [0, 0, 0, 96, 103, 114, 129, 129, 164, 223, 225, 231, 233, 236, 251, 251, 264, 278, 303, 322, 333, 358, 363, 371, 402, 413, 442, 446, 466, 466, 492, 494, 590, 699, 715, 735], "ζ = 1/4*": [34, 47, 86, 99, 120, 128, 132, 142, 161, 199, 223, 224, 229, 250, 251, 255, 265, 279, 298, 321, 326, 354, 358, 368, 400, 413, 437, 446, 466, 468, 494, 502, 592, 695, 721, 742], "ζ = 1/2": [62, 69, 76, 104, 137, 151, 156, 157, 170, 186, 207, 223, 234, 240, 248, 252, 276, 280, 291, 314, 316, 353, 363, 366, 389, 419, 434, 445, 466, 469, 493, 510, 594, 693, 727, 749]}, "(ζ, ζ, 0)": {"ζ = 0": [0, 0, 0, 96, 103, 114, 129, 129, 164, 223, 225, 231, 233, 236, 251, 251, 264, 278, 303, 322, 333, 358, 363, 371, 402, 413, 442, 446, 466, 466, 492, 494, 590, 699, 715, 735], "ζ = 1/4*": [65, 89, 108, 124, 125, 130, 135, 140, 157, 199, 209, 223, 234, 249, 251, 256, 272, 280, 296, 307, 326, 351, 356, 367, 394, 411, 434, 445, 467, 468, 493, 504, 594, 710, 716, 746], "ζ = 1/2": [96, 123, 123, 140, 140, 143, 148, 149, 190, 207, 220, 220, 220, 250, 250, 260, 264, 264, 282, 288, 333, 347, 347, 366, 382, 415, 415, 444, 469, 469, 491, 516, 600, 721, 721, 753]}, "(0, 0, ζ)": {"ζ = 0": [0, 0, 0, 96, 103, 114, 129, 129, 164, 223, 223, 233, 236, 251, 251, 264, 264, 277, 278, 322, 333, 333, 363, 371, 402, 402, 413, 442, 466, 466, 494, 590, 643, 699, 699, 715], "ζ = 1/4*": [98, 98, 121, 126, 163, 178, 182, 206, 212, 212, 239, 239, 250, 250, 272, 288, 288, 309, 315, 316, 316, 324, 343, 367, 377, 377, 385, 393, 507, 507, 526, 579, 656, 685, 685, 694], "ζ = 1/2": [127, 127, 165, 165, 205, 205, 212, 212, 227, 227, 228, 228, 265, 265, 273, 273, 277, 277, 323, 323, 358, 358, 366, 366, 370, 370, 394, 394, 522, 522, 559, 559, 659, 659, 669, 669]}}, "density_of_states": {"bin_width_cm-1": 40, "percent_of_modes": [0, 1, 3, 10, 8, 11, 12, 9, 9, 10, 4, 1, 4, 4, 3, 1, 4, 4, 1]}, "mean_frequency_cm-1": 335, "mean_frequency_by_element_cm-1": {"Fe": 257, "O": 460, "F": 288}, "debye_temperature_of_the_mean_frequency_K": 643, "widest_gap_cm-1": 20, "branch_groups": [{"branches": 28, "range_cm-1": [0, 446], "kinetic_energy_percent": {"F": 41, "Fe": 40, "O": 19}}, {"branches": 8, "range_cm-1": [466, 753], "kinetic_energy_percent": {"O": 85}}], "zero_point_energy_meV_per_atom": 62.3, "vibrational_free_energy_meV_per_atom": {"50 K": 62, "100 K": 61, "200 K": 53, "298 K": 37, "600 K": -49, "1000 K": -219}, "vibrational_entropy_J_per_K_mol_atoms": {"50 K": 0.7, "100 K": 3.8, "200 K": 12.0, "298 K": 19.2, "600 K": 34.5, "1000 K": 46.7}, "isochoric_heat_capacity_J_per_K_mol_atoms": {"50 K": 2.0, "100 K": 7.7, "200 K": 15.9, "298 K": 19.8, "600 K": 23.4, "1000 K": 24.4}, "isochoric_specific_heat_at_298_K_J_per_g_K": 0.652, "mean_on_site_force_constant_N_per_m": {"Fe": 274, "O": 232, "F": 104}, "rms_displacement_along_one_axis_at_298_K_Å": {"Fe": 0.068, "O": 0.079, "F": 0.088}, "rms_displacement_along_one_axis_at_0_K_Å": {"Fe": 0.039, "O": 0.055, "F": 0.059}, "rms_displacement_by_axis_at_298_K_Å": {"Fe": {"c": 0.062, "perpendicular to c": 0.071}, "O": {"c": 0.07, "perpendicular to c": 0.084}, "F": {"c": 0.086, "perpendicular to c": 0.089}}}, "structure": {"cell": {"a": 6.567, "c": 3.038}, "sites": [["Fe", "4j", 0.2267, 0.2371, 0], ["O", "4j", 0.2596, 0.9515, 0], ["F", "4j", 0.2638, 0.5537, 0]], "relaxed_in": "r²SCAN+U (U = 2.5 eV on Fe)", "starting_structure": "a calculated one from the Materials Project"}, "ground_state": {"method": "r²SCAN+U", "program": "dft", "energy_above_hull_meV_per_atom": 2, "magnetic_order": "antiferromagnetic"}, "notes_on_the_results": {"notes": ["The zone's boundary is listed only where a wave doubles the cell. The softest mode there has 69% of its kinetic energy on Fe, 19% on O and 12% on F, and moves the atoms mostly perpendicular to c.", "The forces are those of its calculated antiferromagnetic order at 0 K."]}, "run_times": {"this_property": ["r²SCAN+U single point (12 atoms, 128 k-points, spin-polarised): 20 s on 4 vCPUs (AMD EPYC).", "r²SCAN+U single point, 67 runs (spin-polarised): from 10 s (12 atoms, 128 k-points) to 2.2 min (48 atoms, 32 k-points) on 16 vCPUs, summing to 33 min.", "PBEsol+U single point, 2 runs (12 atoms, spin-polarised): 9 s (72 k-points) and 20 s (300 k-points) on 4 vCPUs (AMD EPYC).", "PBEsol+U relaxation (12 atoms, 72 k-points, spin-polarised, 6 steps): 19 s on 4 vCPUs (Intel Xeon).", "PBEsol+U single point with band energies, 3 runs (12 atoms, 300 k-points, spin-polarised): from 9 s (bands at 54 k-points) to 13 s (bands at 156 k-points) on 16 vCPUs, summing to 33 s.", "PBEsol+U DFPT permittivity and Born charges with their ground state (12 atoms, 108 k-points, further k-points of its own for the field's response, spin-polarised): 38 s on 16 vCPUs (Intel Xeon).", "phonopy, phonon spectrum and thermal properties from given force constants (12 atoms): 4 s on 4 vCPUs (AMD EPYC).", "phonopy, phonon density of states from given force constants (12 atoms): 2 s on 4 vCPUs (AMD EPYC).", "phonopy, phonon dispersion from given force constants (12 atoms): 2 s on 4 vCPUs (AMD EPYC).", "Together these used 9.2 vCPU-hours."]}}